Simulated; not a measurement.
{"formula": "Zr4Co2Al5", "space_group": "P2/m", "property": "altermagnetism and spin splitting", "method": {"name": "r²SCAN", "program": "dft", "known_error": "Its classing of a given order agreed with a second analysis for all 137 antiferromagnets in our tests, so it is as sure as the calculated order and structure."}, "notes": ["In the calculated order, spins are opposed in all of the Co–Co pairs at 2.60 Å and in none at 3.18 Å. The real crystal's pattern can be another.", "The remaining notes are on the crystal's structure and ground state.", "r²SCAN puts the magnetic metals Cr, Fe and Co too low in energy beside many of their compounds, so one that has been made can seem unstable, most of all where that element is among its competing phases.", "r²SCAN can give a metal moments that are too large, or that the real one lacks, and can choose the wrong order."], "values": {"is_altermagnet": false, "largest_spin_moment_within_a_sphere_μB": 0.98}, "structure": {"cell": {"a": 6.986, "b": 3.184, "c": 8.815, "beta": 94.35}, "sites": [["Zr", "2m", 0.2717, 0, 0.5552], ["Zr", "2m", 0.3316, 0, 0.1357], ["Co", "2n", 0.4295, 0.5, 0.3593], ["Al", "1b", 0, 0.5, 0], ["Al", "2n", 0.0512, 0.5, 0.3117], ["Al", "2n", 0.3157, 0.5, 0.8439]], "relaxed_in": "r²SCAN", "starting_structure": "a calculated one from the Alexandria database"}, "ground_state": {"method": "r²SCAN", "program": "dft", "energy_above_hull_meV_per_atom": 126, "magnetic_order": "antiferromagnetic"}, "notes_on_the_results": {"notes": ["It isn't an altermagnet, since a translation takes one spin's atoms to the other's, which makes the two spins' bands the same at every k-point. None of the orders that were searched is one."]}}